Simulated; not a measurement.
{"formula": "VNiZn", "space_group": "I4mm", "property": "magnetic ground state among collinear orders", "method": {"name": "r²SCAN", "program": "dft", "known_error": "On metals of V to Ni other than oxides and halides in our tests, it told rightly whether a magnet has a net moment or is an antiferromagnet in 82 of 96, made strong magnets' net moments 14% too large on average, and gave moments to 13 of 22 that have no magnetic order. Its competing phases and elements may have used any of our builds. Put on one zero, their energies agreed within 0.13 meV per atom in nine of ten, but about one magnetic run in fifty ended in another state."}, "notes": ["The moments are spins alone, and a site's is that within a sphere whose radius is about 0.4 of its atom's shortest bond.", "Plain r²SCAN's moments in the antiferromagnetic metals that we tested were about right where the measured ones are large, but 1 to 2 μB too high where those are about 2 μB or less. Plain r²SCAN also gives moments, small or large, to many metals that have no magnetic order."], "caution": "Some of these results are doubtful; see the notes after them.", "values": {"magnetic_order": "antiferromagnetic", "kind_of_order_is_decided_in_this_method": true, "net_moment_μB_per_formula_unit": 0.0, "site_moments_μB": {"V": [1.02, -1.02], "Ni": [0.03, -0.03]}, "list_of_orders": [{"order": "the ground state's order (spins opposed in all of the V–V pairs at 2.57 Å)", "energy_meV_per_magnetic_atom": -34}, {"order": "no moments", "energy_meV_per_magnetic_atom": 0}]}, "structure": {"cell": {"a": 2.601, "c": 10.939}, "sites": [["V", "2a", 0, 0, 0], ["Ni", "2a", 0, 0, 0.3415], ["Zn", "2a", 0, 0, 0.6847]], "relaxed_in": "r²SCAN", "starting_structure": "a calculated one from the Alexandria database"}, "ground_state": {"method": "r²SCAN", "program": "dft", "energy_above_hull_meV_per_atom": 59}, "notes_on_the_results": {"notes": ["By their coarse meshes of k-points, the list's energies can be several meV off.", "Spins are opposed in all of the V–V pairs at 2.60 Å and in none at 3.68 Å. The spins form alternating (110) layers, 1.8 Å apart. Only some starts reach its moments, and DFT often gives such a metal moments that the real one lacks, so this one's may not be real.", "This is the lowest state found from seven collinear starts. The list's distances and energies, per V, are from rougher runs with fewer k-points, on the structure relaxed from parallel spins. With the two compared states relaxed and with the full k-points, this state lies 39 meV per V below the state without moments."]}}